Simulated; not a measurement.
{"formula": "RbSn2(PO4)3", "space_group": "R-3", "property": "electronic permittivity and Born charges", "method": {"name": "HSE06 perturbation theory, with the ions held, on the structure from r²SCAN", "program": "dft", "known_error": "In our tests of HSE06 on 19 crystals without moments, the electronic permittivity was typically 2% from the measured one, and at worst 35% too low."}, "notes": ["The indices and the reflectance, at normal incidence, hold well below the gap and above the vibrations, and the polarisability is by Clausius and Mossotti's relation. A single permittivity is a mean over directions, and the single index and the reflectance follow from the mean electronic permittivity. The principal indices are listed lowest first, and the birefringence is their spread.", "Tensors have x along a and y in the plane of a and b, and a Born tensor is that of the atom at its site's listed position, with a row for each direction of the field. An element's sites are numbered in the structure's order.", "The structure's stability wasn't tested in HSE06.", "The values leave out spin–orbit coupling.", "The remaining notes are on the crystal's structure and ground state.", "The gap in r²SCAN is typically 20 to 30% too narrow, by our tests."], "values": {"electronic_permittivity": 2.7, "refractive_index": 1.64, "principal_refractive_indices": [1.635, 1.635, 1.662], "birefringence": 0.027, "reflectance_below_the_gap": 0.059, "electronic_polarisability_Å3_per_formula_unit": 20.9, "electronic_permittivity_tensor": [[2.67, 0, 0], [0, 2.67, 0], [0, 0, 2.76]], "born_charges_e": [{"site": "Rb1", "mean": 1.29, "tensor": [[1.2, 0.01, 0], [-0.01, 1.2, 0], [0, 0, 1.48]]}, {"site": "Rb2", "mean": 1.28, "tensor": [[1.22, 0.01, 0], [-0.01, 1.22, 0], [0, 0, 1.41]]}, {"site": "Sn1", "mean": 4.51, "tensor": [[4.35, 0.14, 0], [-0.14, 4.35, 0], [0, 0, 4.82]]}, {"site": "Sn2", "mean": 4.46, "tensor": [[4.36, 0.38, 0], [-0.38, 4.36, 0], [0, 0, 4.67]]}, {"site": "P", "mean": 3.79, "tensor": [[3.74, -0.54, 0.18], [0.28, 3.85, 0.32], [0.43, -0.1, 3.77]]}, {"site": "O1", "mean": -1.84, "tensor": [[-1.21, 0.55, 0.23], [0.47, -2.74, -0.56], [0.23, -0.71, -1.55]]}, {"site": "O2", "mean": -1.79, "tensor": [[-1.36, 0.43, 0.6], [0.41, -1.72, -0.86], [0.5, -0.64, -2.28]]}, {"site": "O3", "mean": -1.84, "tensor": [[-1.61, 0.9, -0.42], [0.7, -2.32, 0.63], [-0.38, 0.78, -1.59]]}, {"site": "O4", "mean": -1.74, "tensor": [[-1.27, 0.33, -0.3], [0.19, -1.96, 0.8], [-0.17, 0.82, -1.99]]}]}, "structure": {"cell": {"a": 8.332, "c": 24.115}, "sites": [["Rb", "3a", 0, 0, 0], ["Rb", "3b", 0, 0, 0.5], ["Sn", "6c", 0, 0, 0.1493], ["Sn", "6c", 0, 0, 0.3443], ["P", "18f", 0.0017, 0.2894, 0.2505], ["O", "18f", 0.0299, 0.8265, 0.0955], ["O", "18f", 0.0392, 0.2174, 0.1965], ["O", "18f", 0.0743, 0.8557, 0.3964], ["O", "18f", 0.0896, 0.8593, 0.7042]], "relaxed_in": "r²SCAN", "starting_structure": "a measured one from the Crystallography Open Database"}, "ground_state": {"method": "r²SCAN", "program": "dft", "energy_above_hull_meV_per_atom": 0, "magnetic_order": "none"}, "run_times": {"this_property": ["HSE06 single point (36 atoms, 9 k-points): 22 s on 16 vCPUs (Intel Xeon).", "HSE06 DFPT permittivity and Born charges with their ground state (36 atoms, 9 k-points, further k-points of its own for the field's response): 1.9 min on 32 vCPUs (Intel Xeon).", "Together these used 68 vCPU-minutes."]}}